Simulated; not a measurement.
{"formula": "Ca2AgSn8", "space_group": "P4/mmm", "property": "optical response and colour of a metal", "method": {"name": "r²SCAN", "program": "dft", "known_error": "In our tests on 21 metals, its reflectance near 633 nm missed the measured one by 4 percentage points in the median, but by 19 to 28 in copper, TiN and AuAl₂, and in an earlier test by 38 in VN."}, "notes": ["The spectrum is that of independent particles, without local fields or spin–orbit coupling. The free electrons' damping isn't calculated, but taken as 0.1 eV. The transitions between bands are smeared by 0.1 eV, and their lifetimes, which would smooth peaks and dips, are left out.", "A reflectance is a flat surface's at normal incidence, and the colour is that of its mirror reflection in daylight. They and ε are means over polarisations. The film is free-standing and has that mean ε, and the sunlight is AM1.5G. The sphere is far smaller than the wavelength, and a value for a range is a mean over photon energy.", "The lowest plasmon is taken as the first energy at which ε₁ rises through zero with an ε₂ under 2, or under 5 if that zero is sharp. The strongest peak of energy loss can lie far higher. Over 8 eV ε₁ often grazes zero, so the plasmon can be many eV wide, and another zero could have counted. Its energy hasn't been tested against measurement.", "The remaining notes are on the crystal's structure and ground state.", "r²SCAN puts grey tin, the reference for Sn, about 0.1 eV per atom too far below white tin, the metal (against the real difference in Mehl et al., arXiv:2010.07168). So a metal's formation energy can be about 0.1 eV too high for each Sn atom, as our fit to measured intermetallics also finds, with a wide scatter. That changes its energy above the hull only where elemental Sn is a competing phase."], "values": {"unscreened_plasma_energy_of_free_electrons_eV": 5.44, "least_unscreened_plasma_energy_over_polarisations_eV": 4.98, "polarisation_of_plasmon_and_onset": "along c", "lowest_plasmon_eV": 12.98, "interband_onset_eV": null, "reflectance_percent": {"450 nm": 76, "550 nm": 80, "633 nm": 81, "650 nm": 81}, "permittivity_at_633_nm": {"ε1": -26, "ε2": 18}, "interband_ε2": {"0.5 eV": 170, "0.75 eV": 106, "1 eV": 70, "1.25 eV": 43, "1.5 eV": 32, "2 eV": 17, "3 eV": 7.7, "5 eV": 4.5}, "plasmonic_quality_−ε1/ε2_at_633_nm": 1.4, "colour_CIELAB": {"L*": 92, "a*": 0, "b*": 3, "C*": 3}, "sunlight_absorbed_by_an_opaque_piece_percent": 19, "daylight_through_a_10_nm_film_percent": 20, "width_of_hyperbolic_range_eV": 0.0, "absorption_of_a_small_sphere_in_water_um2_per_um3": {"400 to 700 nm": 11, "700 to 1350 nm": 1.9}, "mean_interband_ε2_from_800_to_2500_nm": 77}, "structure": {"cell": {"a": 4.753, "c": 12.946}, "sites": [["Ca", "2g", 0, 0, 0.3205], ["Ag", "1a", 0, 0, 0], ["Sn", "2e", 0, 0.5, 0.5], ["Sn", "2h", 0.5, 0.5, 0.3142], ["Sn", "4i", 0, 0.5, 0.1323]], "relaxed_in": "r²SCAN", "starting_structure": "a calculated one from the Alexandria database"}, "ground_state": {"method": "r²SCAN", "program": "dft", "energy_above_hull_meV_per_atom": 122, "magnetic_order": "none"}, "notes_on_the_results": {"notes": ["The free electrons' plasma energy is 5.44 eV (5.0 across c and 6.3 along c). The plasmon is given for light polarised along c, where the crystal conducts best. With the transitions between bands, the lowest plasmon lies at 12.98 eV, where that polarisation's ε₁ rises through zero and ε₂, with the free electrons' part, is 0.26.", "For light polarised along c, the ε₂ of the transitions between bands is already over 1 at 0.3 eV, the lowest energy that is looked at, so no onset is given. A clear window, in which it stays under 1 just above the plasmon, is looked for only where the plasmon lies under 5 eV.", "The absorption of a small sphere of it in water has no strong, clear peak between 0.5 and 5 eV, but rises to 96 μm² per μm³ by 5 eV. The sphere's plasmon needs ε₁ near −3.5 and a small ε₂."]}, "run_times": {"this_property": ["r²SCAN single point with independent-particle optics (11 atoms, 196 k-points, 98-point k-mesh for the optics, 168 bands, k·p interpolation between the k-points): 2.2 min on 4 vCPUs (AMD EPYC)."]}}